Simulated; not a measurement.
{"formula": "YPtGa4", "space_group": "P-1", "property": "plasma frequency and Fermi velocity", "method": {"name": "r²SCAN", "program": "The DFT code and BoltzTraP2 26.3.1", "known_error": "In our tests on 28 metals, its plasma frequencies missed the measured ones by 13% in the median and were mostly too high, most of all in the magnets Fe and FeSn, at 1.7 and 2.6 times the measured."}, "notes": ["BoltzTraP2 interpolated the bands from 3782 irreducible k-points. The sums over the Fermi surface are at 300 K, without spin–orbit coupling. The plasma frequency is Drude's, unscreened. All electrons are taken to have one mean free path λ, which isn't calculated. Correlations that make electrons heavier are left out."], "caution": "The crystal's structure or ground state is in some doubt; see the notes after the results.", "values": {"plasma_frequency_eV": 3.53, "rms_fermi_velocity_1e5_m_per_s": 5.87, "resistivity_times_mean_free_path_1e-16_ohm_m2": 25.0, "lowest_plasma_frequency_eV": 2.52, "highest_plasma_frequency_eV": 4.5, "resistivity_times_mean_free_path_along_best_axis_1e-16_ohm_m2": 16.4, "resistivity_times_mean_free_path_along_worst_axis_1e-16_ohm_m2": 43.8}, "structure": {"cell": {"a": 4.278, "b": 6.732, "c": 7.668, "alpha": 93.65, "beta": 94.57, "gamma": 93.48}, "sites": [["Y", "2i", 0.0169, 0.3299, 0.6827], ["Pt", "1a", 0, 0, 0], ["Pt", "1f", 0.5, 0, 0.5], ["Ga", "2i", 0.0334, 0.8596, 0.6824], ["Ga", "2i", 0.2555, 0.3829, 0.0584], ["Ga", "2i", 0.4793, 0.3566, 0.3852], ["Ga", "2i", 0.4936, 0.8965, 0.1496]], "relaxed_in": "r²SCAN", "starting_structure": "a calculated one from the Alexandria database"}, "ground_state": {"method": "r²SCAN", "program": "dft", "energy_above_hull_meV_per_atom": 95, "magnetic_order": "none"}, "notes_on_the_results": {"notes": ["The plasma frequency is 4.50 eV at 26° from [110], 3.28 at 3° from [1−10] and 2.52 at 3° from the normal to the ab plane, with a root mean square of 3.53. On their own k-mesh, these sums have 0.25 states per eV and atom at the Fermi level.", "The resistivity times λ is 16.4 × 10⁻¹⁶ Ω m² at 28° from [110], 27.5 at 3° from [1−10] and 43.8 at 5° from the normal to the ab plane, with a harmonic mean of 25.0.", "The remaining notes are on the crystal's structure and ground state.", "Another structure of this formula, one built by analogy with a form of YNiGa₄, in space group Cmcm, lies 79 meV per atom below the crystal."]}, "run_times": {"this_property": ["r²SCAN single point with band energies, 9 runs (12 atoms, 216 k-points): from 20 s (bands at 320 k-points) to 61 s (bands at 1,260 k-points) on 16 vCPUs (Intel Xeon), summing to 5.9 min.", "BoltzTraP2, band interpolation and Boltzmann transport, 3 runs (12 atoms, 5 bands): from 5 s (181 irreducible k-points) to 11 s (1,351 irreducible k-points) on 4 vCPUs (AMD EPYC), summing to 21 s.", "BoltzTraP2, band interpolation and Boltzmann transport (12 atoms, 5 bands, 3,782 irreducible k-points): 27 s on 32 vCPUs (Intel Xeon).", "Together these used 1.8 vCPU-hours."]}}